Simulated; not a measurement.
{"formula": "CuAsF5", "space_group": "C2/c", "property": "band gap", "method": {"name": "HSE06, without phonons or spin–orbit coupling", "program": "dft", "known_error": "In our tests on 44 magnetic insulators of 3d metals, HSE06 missed the measured gap, mostly an edge of absorption, by 0.7 eV on average, and was usually too wide."}, "notes": ["Excitations within a partly filled d shell can absorb light far below this gap.", "Coordinates of k are in the reciprocal axes of the conventional cell.", "The remaining notes are on the crystal's structure and ground state.", "r²SCAN+rVV10 can choose the wrong magnetic order, or give one to a crystal that really has none."], "structure": {"cell": {"a": 6.682, "b": 7.729, "c": 7.193, "beta": 100.56}, "sites": [["Cu", "4a", 0, 0, 0], ["As", "4e", 0, 0.4385, 0.25], ["F", "4e", 0, 0.9343, 0.25], ["F", "8f", 0.1197, 0.2794, 0.1366], ["F", "8f", 0.2245, 0.4204, 0.4745]], "relaxed_in": "r²SCAN+rVV10", "starting_structure": "a calculated one from the Alexandria database"}, "values": {"band_gap_eV": 4.7, "gap_type": "indirect", "valence_top_at": "zone-boundary point k = (0, 1, 0)", "conduction_bottom_at": "Γ", "least_direct_gap_eV": 4.8, "least_direct_gap_at": "zone-boundary point k = (0, 1, 0)", "sizes_of_the_largest_moments_within_atomic_spheres_μB": {"Cu": 0.81}}, "ground_state": {"method": "r²SCAN+rVV10", "program": "dft", "energy_above_hull_meV_per_atom": 59, "band_gap_eV": 1.93, "magnetic_order": "antiferromagnetic"}, "run_times": {"this_property": ["HSE06 single point with band energies (14 atoms, 45 k-points, bands at 5 k-points, spin-polarised): 43 s on 16 vCPUs (AMD EPYC)."]}}